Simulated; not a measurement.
{"material": "MgPt5P", "space_group": "P4/mmm (123)", "method": "Plane-wave PAW DFT in our DFT code, on a perfect, fully ordered crystal, which may really be disordered, or stable only at another pressure or temperature. The main method, r²SCAN, relaxed it at 0 K within its space group, and searched its primitive cell for a lower electronic or magnetic state. Its Fermi surface is in r²SCAN, PBEsol, LAK (the meta-GGA of Lebeda, Aschebrock and Kümmel), HSE06 and r²SCAN with spin–orbit coupling, all from that structure and any moments, with no further search. Spin–orbit coupling is left out unless it's named. The interpolated bands were cut into sheets at a row of energies, for a thermal mean at 295 K, and Chambers's formula was summed over the electrons' semiclassical orbits on them, without magnetic breakdown. Except in any section on phonons, the scattering isn't calculated. Every state is assumed to have either the same mean free path λ or the same relaxation time, whose size then cancels from the weak-field Hall coefficient. In r²SCAN, LAK and HSE06 the sheets are the program's coarser ones, since the run with the usual ones failed. The Hall tensors for assumed scattering in r²SCAN, LAK and HSE06, at 295 K, and any bands' parts of them, come instead from further runs, in which our own code summed the weak-field limit of Chambers's formula over the sheets' triangles, with no orbits. Those sheets were cut at the usual accuracy, though in r²SCAN, LAK and HSE06 without the program's optional refinement.", "definitions": "The Hall tensor R is that of E = (R B) × J, and is negative for electrons. Its mean is a third of its trace. The Hall density is 1/|eR|, from that mean, and counts the carriers only for a single round pocket. ρλ is the resistivity times an equal path, and its mean is that of the mean conductivity. The Hall mobility is the size of the mean R over the mean resistivity, so in an anisotropic metal it mixes directions. It's left out where the anisotropy is extreme, or puts it above the mobility for every choice of axes. The ballistic conductance is per area of the named plane. x lies along a, y in the plane of a and b, and z at right angles to both.", "tests": "Our tests, as shares of a Hall tensor's largest component (or of 0.5e-10 m³/C, if that is more), for assumed scattering: in the main method, finer meshes and sheets moved about 4,000 metals' tensors at 0 K by a median 0.3%, about one in 100 by over 10%, and the worst by 56%. Our own sum over the triangles stands in for the orbits where the usual sheets failed, where ρλ differs over tenfold between directions, or where the tensors at 0 and 295 K lie very far apart. In PBEsol, VASP with BoltzTraP2 repeated 131 cells of up to 8 atoms within a median 2.5% for equal paths and 5% for equal times, though a tenth were over about 20% off, and the worst 73%. The finer settings moved the mean transverse magnetoresistance at 100 T nm by a median 0.3% of itself and up to 20%, where it's over 0.001%. HSE06's k-mesh is twice as coarse as the others', and neither it nor the phonons' meshes were tested.", "lab_check": "Our Hall coefficients missed their lab check, which was fixed beforehand for equal paths. In 15 nonmagnetic compounds at room temperature, two of them silicides and none an aluminide, the main method's differed from the measured ones by a median 59%, with one sign wrong, and 5 of 14 elements' signs were wrong too. For equal times the compounds' differed by 57%, with no sign wrong. With the phonons' own scattering they differed by 39%, with no sign wrong, in the 14 that gave a value. Most of the measurements are of films or were read off figures, and three doubtful ones were left out. Other studies of three of our worst misses, which we looked for only afterwards, differ from those used by up to tenfold and lie nearer to ours, so these figures may overstate our errors up to twofold.", "series": ["Crystals in P4/mmm with 1 P, 1+4 Pt and 1 X in the primitive cell: Hall coefficients"], "doubts": ["Some of these results are doubtful; see the notes after them."], "with_the_phonons'_scattering": "Its phonons weren't calculated, so its stability is unchecked too.", "Hall_coefficient_at_295_K_for_assumed_scattering_1e-10_m3_C": {"r²SCAN": {"equal_mean_free_paths": {"field along a": 5.55, "field along c": 1.58, "mean": 4.22}, "equal_relaxation_times": {"field along a": 5.01, "field along c": 0.924, "mean": 3.65}}, "PBEsol": {"equal_mean_free_paths": {"field along a": 5.65, "field along c": 1.63, "mean": 4.31}, "equal_relaxation_times": {"field along a": 5.53, "field along c": 1.92, "mean": 4.33}}, "LAK": {"equal_mean_free_paths": {"field along a": 5.42, "field along c": 1.79, "mean": 4.21}, "equal_relaxation_times": {"field along a": 4.67, "field along c": 0.726, "mean": 3.36}}, "HSE06": {"equal_mean_free_paths": {"field along a": 4.94, "field along c": 1.52, "mean": 3.8}, "equal_relaxation_times": {"field along a": 3.93, "field along c": 1.16, "mean": 3.0}}, "r²SCAN with spin–orbit coupling": {"equal_mean_free_paths": {"field along a": 6.06, "field along c": 1.85, "mean": 4.65}, "equal_relaxation_times": {"field along a": 5.9, "field along c": 0.706, "mean": 4.17}}}, "its_mean_for_equal_paths": {"sign": "All 5 methods with a value have it positive, though they share that assumption.", "range_across_methods_1e-10_m3_C": 0.85, "as_percent_of_their_mean_size": 20.0}, "from_that_mean": {"r²SCAN": {"sign": "as of holes", "Hall_density_1e22_per_cm3": 1.48, "Hall_density_per_atom": 0.224, "Hall_mobility_for_each_nm_of_path_cm2_V_s": 2.79}, "PBEsol": {"sign": "as of holes", "Hall_density_1e22_per_cm3": 1.45, "Hall_density_per_atom": 0.22, "Hall_mobility_for_each_nm_of_path_cm2_V_s": 2.87}, "LAK": {"sign": "as of holes", "Hall_density_1e22_per_cm3": 1.48, "Hall_density_per_atom": 0.225, "Hall_mobility_for_each_nm_of_path_cm2_V_s": 2.77}, "HSE06": {"sign": "as of holes", "Hall_density_1e22_per_cm3": 1.64, "Hall_density_per_atom": 0.249, "Hall_mobility_for_each_nm_of_path_cm2_V_s": 2.38}, "r²SCAN with spin–orbit coupling": {"sign": "as of holes", "Hall_density_1e22_per_cm3": 1.34, "Hall_density_per_atom": 0.204, "Hall_mobility_for_each_nm_of_path_cm2_V_s": 2.82}}, "by_band_in_r²SCAN_for_equal_paths": {"about": "The bands near the Fermi level, upwards in energy, but for those with next to no part. Two that a screw axis sticks together on a face of the zone count as one.", "bands": [{"percent_of_the_conductivity": 3.1, "part_of_the_mean_Hall_coefficient_1e-10_m3_C": 0.452}, {"percent_of_the_conductivity": 9.0, "part_of_the_mean_Hall_coefficient_1e-10_m3_C": 0.843}, {"percent_of_the_conductivity": 18.7, "part_of_the_mean_Hall_coefficient_1e-10_m3_C": 1.42}, {"percent_of_the_conductivity": 67.1, "part_of_the_mean_Hall_coefficient_1e-10_m3_C": 2.1}, {"percent_of_the_conductivity": 2.2, "part_of_the_mean_Hall_coefficient_1e-10_m3_C": -0.594}]}, "magnetoresistance": {"about": "The rise of the resistivity in a field, in % and to no finer than 0.001, for equal paths. It depends only on the field times the path. A mean is over fields and currents along x, y and z. These values have no lab check.", "transverse_mean": {"r²SCAN": {"100 T nm": 1.3, "1000 T nm": 29.0}, "PBEsol": {"100 T nm": 1.3, "1000 T nm": 28.0}, "LAK": {"100 T nm": 1.4, "1000 T nm": 30.0}, "HSE06": {"100 T nm": 1.3, "1000 T nm": 29.0}, "r²SCAN with spin–orbit coupling": {"100 T nm": 0.96, "1000 T nm": 28.0}}, "longitudinal_mean": {"r²SCAN": {"100 T nm": 0.36, "1000 T nm": 12.0}, "PBEsol": {"100 T nm": 0.35, "1000 T nm": 11.0}, "LAK": {"100 T nm": 0.4, "1000 T nm": 12.0}, "HSE06": {"100 T nm": 0.36, "1000 T nm": 13.0}, "r²SCAN with spin–orbit coupling": {"100 T nm": 0.26, "1000 T nm": 10.0}}, "in_r²SCAN_at_100_T_nm": {"field along x": {"current along x": 0.41, "current along y": 0.51, "current along z": 2.9}, "field along y": {"current along x": 0.51, "current along y": 0.41, "current along z": 2.9}, "field along z": {"current along x": 0.56, "current along y": 0.56, "current along z": 0.26}}}, "Fermi_surface": {"r²SCAN": {"rho_lambda_1e-16_ohm_m2": {"along a": 15.4, "along c": 14.6, "mean": 15.1}, "mean_speed_1e5_m_s": 6.09, "ballistic_conductance_1e15_S_m2": {"(001)": 0.475, "(100)": 0.48, "(110)": 0.487, "(101)": 0.492, "(111)": 0.496}}, "PBEsol": {"rho_lambda_1e-16_ohm_m2": {"along a": 15.1, "along c": 14.7, "mean": 15.0}, "mean_speed_1e5_m_s": 5.67, "ballistic_conductance_1e15_S_m2": {"(001)": 0.474, "(100)": 0.485, "(110)": 0.495, "(101)": 0.496, "(111)": 0.502}}, "LAK": {"rho_lambda_1e-16_ohm_m2": {"along a": 15.4, "along c": 14.8, "mean": 15.2}, "mean_speed_1e5_m_s": 6.25, "ballistic_conductance_1e15_S_m2": {"(001)": 0.472, "(100)": 0.481, "(110)": 0.487, "(101)": 0.491, "(111)": 0.494}}, "HSE06": {"rho_lambda_1e-16_ohm_m2": {"along a": 16.0, "along c": 15.9, "mean": 16.0}, "mean_speed_1e5_m_s": 7.48, "ballistic_conductance_1e15_S_m2": {"(001)": 0.441, "(100)": 0.459, "(110)": 0.468, "(101)": 0.468, "(111)": 0.472}}, "r²SCAN with spin–orbit coupling": {"rho_lambda_1e-16_ohm_m2": {"along a": 15.8, "along c": 17.9, "mean": 16.5}, "mean_speed_1e5_m_s": 5.29, "ballistic_conductance_1e15_S_m2": {"(001)": 0.408, "(100)": 0.457, "(110)": 0.469, "(101)": 0.454, "(111)": 0.466}}}, "at_0_K": {"Hall_coefficient_1e-10_m3_C": {"r²SCAN": {"equal_mean_free_paths": {"field along a": 5.38, "field along c": 1.49, "mean": 4.08}, "equal_relaxation_times": {"field along a": 5.12, "field along c": 0.785, "mean": 3.68}}}, "largest_change_of_a_component_with_finer_meshes_and_sheets_in_r²SCAN": {"equal_mean_free_paths": {"1e-10_m3_C": 0.011, "percent_of_the_largest_component": 0.2}, "equal_relaxation_times": {"1e-10_m3_C": 0.003, "percent_of_the_largest_component": 0.1}}}, "copper_calculated_likewise": {"Hall_coefficient_at_295_K_1e-10_m3_C": {"with_the_phonons'_scattering": {"r²SCAN": -0.399, "PBEsol": -0.389, "RPBE": -0.477}, "equal_mean_free_paths": {"r²SCAN": -0.357, "PBEsol": -0.358, "LAK": -0.35, "HSE06": -0.375}, "equal_relaxation_times": {"r²SCAN": -0.452, "PBEsol": -0.453, "LAK": -0.444, "HSE06": -0.472}}, "transverse_magnetoresistance_at_100_T_nm_percent": {"r²SCAN": 0.027, "PBEsol": 0.027, "LAK": 0.027, "HSE06": 0.028}}, "structure_in_r²SCAN": {"conventional_cell": {"lengths_A": [3.9091, 3.9091, 6.9619], "angles_deg": [90.0, 90.0, 90.0]}, "primitive_vectors_A": [[3.9091, 0.0, 0.0], [0.0, 3.9091, 0.0], [0.0, 0.0, 6.9619]], "fractional_sites": [["Mg", 0.0, 0.0, 0.0], ["Pt", 0.5, 0.5, 0.0], ["Pt", 0.0, 0.5, 0.2922], ["Pt", 0.5, 0.0, 0.2922], ["Pt", 0.0, 0.5, 0.7078], ["Pt", 0.5, 0.0, 0.7078], ["P", 0.5, 0.5, 0.5]]}, "notes_on_the_results": {"doubts": ["In HSE06 the program warned of a possible lower state, with a gap or unpaired spins, though true metals can get that warning too. None was searched for."]}, "run_times": ["r²SCAN relaxation of the crystal, with a search for lower electronic states, in our DFT code (7 atoms): 70 s on 32 vCPUs (AMD EPYC).", "r²SCAN Fermi sheets at 295 K, with their orbits in a magnetic field, in our DFT code, in which at least one calculation stopped for want of memory: 160 s on 16 vCPUs (Intel Xeon).", "r²SCAN Fermi sheets at 295 K, with their orbits in a magnetic field, in our DFT code (7 atoms): 136 s on 16 vCPUs (Intel Xeon).", "r²SCAN Fermi sheets at 0 K, with their orbits in a magnetic field, in our DFT code, 2 runs (7 atoms): 56 to 93 s each on 16 vCPUs (Intel Xeon).", "PBEsol Fermi sheets at 295 K, with their orbits in a magnetic field, in our DFT code (7 atoms): 166 s on 16 vCPUs (AMD EPYC).", "LAK Fermi sheets at 295 K, with their orbits in a magnetic field, in our DFT code, in which at least one calculation stopped for want of memory: 167 s on 16 vCPUs (Intel Xeon).", "LAK Fermi sheets at 295 K, with their orbits in a magnetic field, in our DFT code (7 atoms): 29 s on 16 vCPUs (AMD EPYC).", "HSE06 Fermi sheets at 295 K, with their orbits in a magnetic field, in our DFT code, in which at least one calculation stopped for want of memory: 65 s on 16 vCPUs (AMD EPYC).", "HSE06 Fermi sheets at 295 K, with their orbits in a magnetic field, in our DFT code (7 atoms): 91 s on 16 vCPUs (Intel Xeon).", "r²SCAN with spin–orbit coupling Fermi sheets at 295 K, with their orbits in a magnetic field, in our DFT code (7 atoms): 228 s on 16 vCPUs (Intel Xeon).", "r²SCAN Fermi sheets at 295 K, for the sum over their triangles, in our DFT code (7 atoms): 30 s on 16 vCPUs (Intel Xeon).", "LAK Fermi sheets at 295 K, for the sum over their triangles, in our DFT code (7 atoms): 46 s on 16 vCPUs (Intel Xeon).", "HSE06 Fermi sheets at 295 K, for the sum over their triangles, in our DFT code (7 atoms): 41 s on 16 vCPUs (Intel Xeon)."]}